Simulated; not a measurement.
{"formula": "Ag2Ga2TeS3", "space_group": "C2", "property": "surface energy and band edges", "of": {"face": "(1 1 0)", "terminations": ["Ag, with S at 0.53 Å and Ag at 1.46 Å beneath it as cut", "Te, with Ga at 0.60 Å beneath it as cut"]}, "method": {"name": "r²SCAN on a slab", "program": "dft"}, "notes": ["The cut breaks 5.4 Ag–Te (2.79 Å), 2.7 Ag–S (2.59 Å) and 2.7 Ga–S (2.31 Å) bonds per nm², for the two new faces together.", "The slab's two sides differ, so its energy and stress are their means, and any pair of numbers is in the order of the terminations.", "The slab is bare and stoichiometric. A learned potential (PET-OMat) chose its cut.", "The values leave out spin–orbit coupling.", "The remaining notes are on the crystal's structure and ground state.", "r²SCAN puts Cu's and Ag's filled d levels too high, so such a compound's gap is typically 0.6 to 1.1 eV too narrow, and can close."], "caution": "Some of these results are doubtful; see the notes after them.", "values": {"mean_surface_energy_J_per_m2": null, "ionisation_energy_eV": null, "electron_affinity_eV": null}, "structure": {"cell": {"a": 12.124, "b": 5.797, "c": 6.044, "beta": 117.53}, "sites": [["Ag", "4c", 0.143, 0, 0.8735], ["Ga", "4c", 0.1292, 0.4557, 0.3928], ["Te", "2a", 0, 0.703, 0], ["S", "2b", 0, 0.2462, 0.5], ["S", "4c", 0.2492, 0.7123, 0.7033]], "relaxed_in": "r²SCAN", "starting_structure": "a calculated one, made by putting other elements into a structure from the Materials Project or the Crystallography Open Database and relaxing it with the learned potential PET-OMat", "slab": {"atoms": 32, "thickness_A": 20.4, "surface_cell": {"a": 6.04, "b": 6.72, "gamma": 114.6}}}, "ground_state": {"method": "r²SCAN", "program": "dft", "energy_above_hull_meV_per_atom": 25, "magnetic_order": "none"}, "notes_on_the_results": {"notes": ["As cut, the slab has an electric field inside, from a polar cut or from charge that passes between its sides, and it wasn't relaxed. Another termination of this face needn't have one. Such a field tilts a slab's levels, and makes its energy depend on its thickness. So its figures are unreliable, and none is given as a value."], "on_the_method": {"known_error": "None applies, since it gives no value."}}, "run_times": {"this_property": ["The learned potential PET-OMat, first guess at the structure, which DFT may not use (8 atoms): 7 s on 4 vCPUs (Intel Xeon).", "The learned potential PET-OMat, screening and relaxations of candidate slabs, 4 runs (at most 128 atoms): from 44 s (1 face) to 7.8 min (15 faces) on 16 vCPUs (AMD EPYC), summing to 11 min.", "r²SCAN single point, 10 runs (cell with vacuum): from 19 s to 34 s (both of those: 32 atoms, 12 k-points) on 16 vCPUs (AMD EPYC), summing to 4.3 min.", "r²SCAN single point, 6 runs: from 12 s (8 atoms, 54 k-points) to 29 s (24 atoms, 6 k-points, cell with vacuum) on 4 vCPUs (AMD EPYC), summing to 2.0 min.", "r²SCAN relaxation in a fixed cell, 4 runs (9 k-points, cell with vacuum): from 21 s (24 atoms, 5 steps) to 46 s (32 atoms, 5 steps) on 16 vCPUs (AMD EPYC), summing to 2.2 min.", "r²SCAN single point with band energies, 2 runs (32 atoms, 12 k-points, bands at 29 k-points, cell with vacuum): 64 to 71 s each on 16 vCPUs (AMD EPYC).", "r²SCAN single point with band energies, 2 runs (8 atoms, bands at 1 k-point): 12 s (48 k-points) and 14 s (75 k-points) on 4 vCPUs (AMD EPYC).", "HSE06 single point with band energies (8 atoms, 75 k-points, bands at 3 k-points): 38 s on 16 vCPUs (AMD EPYC).", "HSE06 single point, 2 runs (24 atoms, 6 k-points, cell with vacuum): 5.2 to 6.9 min each on 16 vCPUs (AMD EPYC).", "Together these used 8.8 vCPU-hours.", "These runs were for 6 cuts of its faces together."]}}